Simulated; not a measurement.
{"series": "The Σ31 (7-32)[11-2] symmetric tilt boundary in bcc crystals", "what_changes": "the crystal", "about": "These values are gathered from the members' own records, and the series may have further members that aren't given here. A pair of members is compared in the methods that have both. The methods disagree on it if two put it in opposite orders, each by more than any stated margin, and it's otherwise too close to tell if one is within that margin. Signs are counted likewise. A percentage is null where the mean size is within the margin. Agreement between methods doesn't show that they're right.", "quantities": [{"quantity": "the boundary's energy, in J/m²", "methods_and_checks": [{"for": ["Mo", "Nb", "Ta", "W"], "about": "DFT at 0 K in the DFT code, on the lowest form that a search with potentials found, but for any that was set aside. r²SCAN relaxed it, and PBEsol and RPBE are single points, scaled to their own bulk volumes. The parted faces keep the boundary's repeat, with no larger reconstruction, and may keep part of the boundary. This sort missed its lab check, of clean boundaries in metals. The median of three of our higher-energy boundaries stood for a polycrystal. The energies were measured hot, and ours are at 0 K. Works of separation are unchecked."}, {"for": ["V"], "about": "DFT at 0 K in the DFT code, on the lowest form that a search with potentials found, but for any that was set aside. The parted faces keep the boundary's repeat, with no larger reconstruction, and may keep part of the boundary. This sort missed its lab check, of clean boundaries in metals. The median of three of our higher-energy boundaries stood for a polycrystal. The energies were measured hot, and ours are at 0 K. Works of separation are unchecked."}], "members": [{"member": "Mo", "r²SCAN": 2.084, "PBEsol": 2.022, "RPBE": 1.858}, {"member": "Nb", "r²SCAN": 1.042, "PBEsol": 1.125, "RPBE": 1.011}, {"member": "Ta", "r²SCAN": 1.284, "PBEsol": 1.304, "RPBE": 1.193}, {"member": "V"}, {"member": "W", "r²SCAN": 2.718, "PBEsol": 2.583, "RPBE": 2.414}]}, {"quantity": "the work of separation, in J/m²", "methods_and_checks": [{"for": ["Mo", "Nb", "Ta", "W"], "about": "DFT at 0 K in the DFT code, on the lowest form that a search with potentials found, but for any that was set aside. r²SCAN relaxed it, and PBEsol and RPBE are single points, scaled to their own bulk volumes. The parted faces keep the boundary's repeat, with no larger reconstruction, and may keep part of the boundary. This sort missed its lab check, of clean boundaries in metals. The median of three of our higher-energy boundaries stood for a polycrystal. The energies were measured hot, and ours are at 0 K. Works of separation are unchecked."}, {"for": ["V"], "about": "DFT at 0 K in the DFT code, on the lowest form that a search with potentials found, but for any that was set aside. The parted faces keep the boundary's repeat, with no larger reconstruction, and may keep part of the boundary. This sort missed its lab check, of clean boundaries in metals. The median of three of our higher-energy boundaries stood for a polycrystal. The energies were measured hot, and ours are at 0 K. Works of separation are unchecked."}], "members": [{"member": "Mo", "r²SCAN": 4.54, "PBEsol": 4.84, "RPBE": 3.9}, {"member": "Nb", "r²SCAN": 4.0, "PBEsol": 4.19, "RPBE": 3.41}, {"member": "Ta", "r²SCAN": 4.53, "PBEsol": 4.62, "RPBE": 3.86}, {"member": "V"}, {"member": "W", "r²SCAN": 5.22, "PBEsol": 5.43, "RPBE": 4.53}]}, {"quantity": "the excess volume, in Å³/Å²", "methods_and_checks": [{"for": ["Mo", "Nb", "Ta", "W"], "about": "DFT at 0 K in the DFT code, on the lowest form that a search with potentials found, but for any that was set aside. r²SCAN relaxed it, and PBEsol and RPBE are single points, scaled to their own bulk volumes. The parted faces keep the boundary's repeat, with no larger reconstruction, and may keep part of the boundary. This sort missed its lab check, of clean boundaries in metals. The median of three of our higher-energy boundaries stood for a polycrystal. The energies were measured hot, and ours are at 0 K. Works of separation are unchecked."}, {"for": ["V"], "about": "DFT at 0 K in the DFT code, on the lowest form that a search with potentials found, but for any that was set aside. The parted faces keep the boundary's repeat, with no larger reconstruction, and may keep part of the boundary. This sort missed its lab check, of clean boundaries in metals. The median of three of our higher-energy boundaries stood for a polycrystal. The energies were measured hot, and ours are at 0 K. Works of separation are unchecked."}], "members": [{"member": "Mo", "r²SCAN": 0.26}, {"member": "Nb", "r²SCAN": 0.17}, {"member": "Ta", "r²SCAN": 0.21}, {"member": "V"}, {"member": "W", "r²SCAN": 0.31}]}]}